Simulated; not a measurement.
{"reaction": "[FeBr2]2 → 2 FeBr2", "what": "Splitting the dimer of iron dibromide, in the gas", "about": "Each species is calculated as one uncharged molecule in vacuum, in its lowest form found, whatever its form in a real solid, liquid or vapour. Molecules are chosen to fill series, and some have never been made.", "series": ["Splitting the dimer of MBr2, in the gas", "Splitting the dimer of FeZ2, in the gas"], "method": {"program": "The DFT code, in Gaussian basis sets, with all electrons and scalar relativity (X2C).", "structures": "Shapes, conformers and spins were searched with the learned potential OrbMol-v2. The lowest few of each spin were then relaxed in PBE0-D3(BJ), which also gave the harmonic vibrations. That used x2c-TZVPPall on C and H, and the energies' basis on other atoms.", "energies": "Single points on those structures, each with a search for lower electronic states, in x2c-TZVPPall (quadruple zeta from K on) with added diffuse functions, and with no counterpoise correction. Open shells are unrestricted, and so is a singlet where that lowers it. Each species has the spin that is lowest in ωB97M-V, which is the main method. ωB97M(2) is a double hybrid. Its second-order term can fail badly for a partly filled d shell, above all in the first row.", "thermal_terms": "An ideal gas at 1 bar, of rigid rotors with PBE0-D3(BJ)'s unscaled harmonic vibrations. The entropy of modes under about 100 cm⁻¹ is damped by Grimme's formula. Only one conformer counts, so entropies and free energies of floppy molecules are rough. All the methods share these terms, and the spin–orbit shift.", "charges_and_bond_orders": "Intrinsic charges and spin populations come from the DFT code's own form of intrinsic atomic orbitals, and bond orders are Wiberg–Mayer indices in similar orbitals.", "spin_orbit_coupling": "Only degenerate radicals' first-order lowering is counted, from their PBE0 orbitals, or for a free atom from the DFT code's built-in PBE atom."}, "check_against_measurements": "On 20 measured enthalpies of splitting dimers (halides of Li, Na, K, Al, Ga, In, Sn and Fe, and Al2Me6), ωB97M-V is off by a mean of 5 kJ/mol (3.1%), and passes the marks that were set beforehand. Its changes between like molecules are 14% off, and 28 of the 28 clear ones have the right sign. The other methods' mean errors are PBE0-D3(BJ) 3.7%, r²SCAN-D4 3.7%, ωB97M(2) 2.9%, CCSD(T) 1.5% on 12. CCSD(T)'s leaves out 2 cases with a free Cu atom or opposed spins, withheld by a rule made after this check showed that such values can be far off.", "check_of_the_search": "Of 139 random reactions that were searched again, with 2.5 times the effort and other random starts, 0 of 263 species and 2 of 32 saddles came out over 4 kJ/mol lower. The largest fall in a barrier was 41 kJ/mol (13%). The reaction enthalpies moved by a mean of 0.1 kJ/mol (0.04%). That leaves out 1 whose repeat hadn't ended.", "doubts": ["Some of these results are doubtful; see the notes after them."], "products_less_reactants": {"enthalpy_at_298_K_kJ_per_mol": {"ωB97M-V": 144.6, "PBE0-D3(BJ)": 142.6, "r²SCAN-D4": 160.2, "ωB97M(2)": 152.6}, "agreement": "The 4 values agree on its sign. They span 18 kJ/mol, or 12% of ωB97M-V's.", "no_value": {"CCSD(T)": "A species has opposed spins, which this run wasn't set up to hold."}, "its_parts_kJ_per_mol": {"ωB97M-V electronic energy": 153.6, "spin–orbit shift": -9.3, "PBE0-D3(BJ) zero-point energy": -2.0, "heating to 298 K": 2.3}, "PBE0-D3(BJ)_entropy_at_298_K_J_per_mol_K": 168, "ωB97M-V_Gibbs_energy_at_1_bar_kJ_per_mol": {"298 K": 94, "500 K": 58, "700 K": 22}, "D3(BJ)_dispersion's_part_of_PBE0's_value_kJ_per_mol": 16.2}, "ceilings_on_the_rate": {"method": "A rough ceiling, as no path was searched: the equilibrium constant, times the rate at which the two products would rejoin if every collision of hard spheres 5 Å across did so, and at most kT/h. A barrier to rejoining, a change of spin or the need to line up makes the real rate lower, perhaps by powers of ten. It's the forward rate alone, in the high-pressure limit, so a small molecule at a reactor's pressure can be far slower, and a surface far faster. The rates aren't checked against measurements, and an error of 10 kJ/mol changes one 8-fold at 300 °C. The methods share their entropies, whose error can be tenfold too, and isn't in the spread.", "200 °C": {"log10_of_the_rate_per_s": {"ωB97M-V": 2.3, "PBE0-D3(BJ)": 2.5, "r²SCAN-D4": 0.6, "ωB97M(2)": 1.4}, "spread_across_methods_in_powers_of_ten": 1.9, "in_ωB97M-V": {"set_by": "the products' parting", "ΔH_kJ_per_mol": 145, "log10_of_the_prefactor_of_exp(−ΔH/RT)_per_s": 18.3}}, "300 °C": {"log10_of_the_rate_per_s": {"ωB97M-V": 5.1, "PBE0-D3(BJ)": 5.3, "r²SCAN-D4": 3.7, "ωB97M(2)": 4.4}, "spread_across_methods_in_powers_of_ten": 1.6, "in_ωB97M-V": {"set_by": "the products' parting", "ΔH_kJ_per_mol": 145, "log10_of_the_prefactor_of_exp(−ΔH/RT)_per_s": 18.3}}, "400 °C": {"log10_of_the_rate_per_s": {"ωB97M-V": 7.1, "PBE0-D3(BJ)": 7.3, "r²SCAN-D4": 5.9, "ωB97M(2)": 6.5}, "spread_across_methods_in_powers_of_ten": 1.4, "in_ωB97M-V": {"set_by": "the products' parting", "ΔH_kJ_per_mol": 144, "log10_of_the_prefactor_of_exp(−ΔH/RT)_per_s": 18.3}}}, "species": [{"species": "[FeBr2]2", "name": "iron dibromide dimer", "formula": "Br4Fe2", "spin": "singlet", "⟨S²⟩_in_ωB97M-V": 3.996, "spins_tried": ["singlet", "quintet", "nonet"], "electronic_energies_of_other_low_spins_over_this_one_kJ_per_mol": {"nonet": {"ωB97M-V": 7.8, "PBE0-D3(BJ)": 9.2, "r²SCAN-D4": 17.6, "ωB97M(2)": 11.4}}, "starts_relaxed": {"by the learned potential": 106, "by DFT, until clearly higher": 6}, "in_PBE0-D3(BJ)": {"bonds_to_the_centre": [{"ligand": "Br", "count": 2, "binds": "bridging", "distances_Å": {"Fe–Br": [2.438, 2.44]}, "sum_of_those_bonds'_orders": 0.79, "ligand's_intrinsic_charge_e": -0.53}, {"ligand": "Br", "count": 2, "distances_Å": {"Fe–Br": 2.269}, "bond_order": 0.72, "relaxed_force_constant_N_per_m": 202, "ligand's_intrinsic_charge_e": -0.57}], "angles_degrees": {"Br–Fe–Br": [101, 129, 130]}, "distance_between_the_centres_Å": 3.097, "bond_order_between_the_centres": 0.03, "centre's_charge_e": {"intrinsic": 1.1, "Bader": 1.14}, "centre's_intrinsic_spin_population": 3.67, "dipole_moment_D": 0.01, "highest_filled_level_eV": -8.09, "orbital_gap_eV": 4.88, "zero_point_energy_kJ_per_mol": 11.0, "entropy_at_298_K_J_per_mol_K": 453, "strongest_harmonic_infrared_bands_[cm⁻¹,km/mol]": [[158, 6], [262, 40], [340, 173]], "atoms_Å": "Fe 0.000 0.000 0.000; Br 1.256 2.086 0.158; Br -1.822 -0.488 -1.261; Fe 2.488 0.672 1.717; Br 1.235 -1.413 1.558; Br 4.311 1.159 2.976"}}, {"species": "FeBr2", "name": "iron dibromide", "formula": "Br2Fe", "spin": "quintet", "⟨S²⟩_in_ωB97M-V": 6.011, "spins_tried": ["singlet", "triplet", "quintet"], "starts_relaxed": {"by the learned potential": 22, "by DFT, until clearly higher": 10}, "in_PBE0-D3(BJ)": {"bonds_to_the_centre": [{"ligand": "Br", "count": 2, "distances_Å": {"Fe–Br": 2.271}, "bond_order": 0.67, "relaxed_force_constant_N_per_m": 207, "ligand's_intrinsic_charge_e": -0.59}], "angles_degrees": {"Br–Fe–Br": [180]}, "centre's_charge_e": {"intrinsic": 1.18, "Bader": 1.17}, "centre's_intrinsic_spin_population": 3.81, "dipole_moment_D": 0.0, "highest_filled_level_eV": -8.31, "orbital_gap_eV": 4.66, "zero_point_energy_kJ_per_mol": 4.5, "entropy_at_298_K_J_per_mol_K": 311, "strongest_harmonic_infrared_bands_[cm⁻¹,km/mol]": [[404, 112]], "atoms_Å": "Fe 0.000 0.000 0.000; Br 2.124 -0.193 0.780; Br -2.123 0.194 -0.780"}}], "notes_on_the_results": {"doubts": ["In ωB97M-V, [FeBr2]2 is a mixture of spins (⟨S²⟩ is 4.00, against 0.00 for a pure singlet), and its energy isn't corrected for that.", "In ωB97M-V the nonet of [FeBr2]2 is only 8 kJ/mol higher, which is too little to be sure of its spin."], "remarks": ["The dimer is bridged by 2 Br."]}, "run_times": ["search over shapes, conformers and spins, with the learned potential OrbMol-v2, 2 runs (3 to 6 atoms): 11 to 61 s each on 4 vCPUs (Intel Xeon).", "PBE0-D3(BJ) relaxations and vibrations, in the DFT code (6 atoms): 4,666 s on 16 vCPUs (AMD EPYC).", "single points in four functionals, with PBE0's charges and bond orders, in the DFT code, 2 runs (6 atoms): 632 to 1,069 s each on 8 vCPUs (AMD EPYC).", "PBE0-D3(BJ) relaxations and vibrations, in the DFT code (3 atoms): 3,203 s on 4 vCPUs (AMD EPYC).", "single points in four functionals, with PBE0's charges and bond orders, in the DFT code (3 atoms): 346 s on 4 vCPUs (AMD EPYC).", "CCSD(T) in a triple-zeta basis, and MP2 in a quadruple-zeta one, in the DFT code (6 atoms): 2,379 s on 16 vCPUs (AMD EPYC).", "CCSD(T) in a triple-zeta basis, and MP2 in a quadruple-zeta one, in the DFT code (3 atoms): 132 s on 8 vCPUs (AMD EPYC)."]}